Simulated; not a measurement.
{"material": "amorphous Al₉₂Zr₈ oxide", "nominal_atomic_percent": {"Al": 36.22, "O": 60.63, "Zr": 3.15}, "how_its_cells_were_made": "The learned potential PET-MAD-S 1.6 cooled 6 melts of about 100 atoms (starting temperature 3000 to 3300 K) at 67 to 72 K/ps, with its pressure corrected to DFT's, to 45% of their starting temperature, and then to 300 K in a few ps. VASP, in r²SCAN+rVV10 without spin, then relaxed each glass's atoms and volume at 0 K. Springs kept the hot anions from pairing. So fast a quench leaves more disorder than a real glass has, and the composition may really crystallise or unmix.", "cell": "Number 1 of 6. One cell's values scatter about the glass's.", "atoms_in_the_cell": {"Al": 36, "O": 60, "Zr": 3}, "structure": {"method": "A learned potential's quench, last relaxed in r²SCAN+rVV10 by our DFT code.", "cubic_cell_side_angstrom": 10.297, "positions_angstrom": {"Al": [[10.25, 9.59, 7.82], [7.08, 2.61, 8.26], [5.93, 8.67, 0.4], [4.18, 9.2, 2.74], [8.35, 4.29, 6.18], [8.94, 5.54, 8.87], [4.98, 7.7, 5.19], [9.45, 1.01, 9.69], [8.21, 8.3, 9.31], [0.64, 8.12, 10.11], [7.48, 10.28, 7.31], [7.83, 3.71, 0.38], [0.67, 4.0, 7.18], [2.25, 5.05, 9.66], [8.88, 3.38, 3.2], [4.07, 5.06, 6.92], [7.28, 8.24, 2.75], [5.95, 4.03, 2.2], [2.24, 6.17, 5.12], [1.63, 7.62, 2.57], [3.35, 7.99, 0.04], [4.41, 2.79, 10.29], [2.15, 1.4, 8.25], [2.69, 3.0, 5.44], [4.07, 1.93, 3.27], [7.23, 5.87, 4.18], [6.56, 6.71, 7.29], [0.21, 3.75, 0.62], [1.76, 4.35, 2.77], [8.98, 6.73, 1.25], [2.15, 7.31, 7.67], [5.51, 2.15, 5.89], [2.51, 0.46, 0.78], [7.47, 0.76, 4.08], [9.77, 1.36, 5.55], [5.34, 5.59, 9.74]], "O": [[0.56, 0.84, 8.67], [8.22, 9.73, 3.12], [9.69, 2.93, 6.34], [1.93, 2.65, 7.07], [7.94, 4.01, 8.9], [4.01, 6.22, 5.53], [8.45, 4.48, 4.42], [3.58, 7.98, 8.41], [3.98, 8.97, 4.49], [2.03, 6.75, 10.1], [7.27, 5.83, 6.0], [4.41, 9.61, 10.23], [3.24, 7.96, 1.96], [7.6, 7.96, 0.85], [9.11, 5.01, 0.62], [0.13, 3.7, 2.52], [2.53, 5.54, 7.79], [5.88, 2.39, 9.48], [1.97, 9.24, 0.17], [6.38, 7.57, 4.17], [8.61, 8.94, 7.61], [6.34, 4.76, 0.61], [5.85, 4.97, 3.57], [9.25, 2.47, 0.32], [4.29, 3.47, 6.21], [0.95, 1.17, 4.37], [2.99, 0.12, 7.34], [4.99, 7.15, 0.13], [7.48, 6.69, 8.74], [9.45, 9.54, 9.97], [8.1, 0.51, 5.71], [3.94, 4.43, 9.77], [1.29, 9.05, 3.6], [5.88, 1.61, 4.15], [8.25, 6.69, 2.88], [3.48, 0.5, 2.33], [5.81, 0.73, 7.03], [2.89, 3.3, 3.63], [5.35, 5.59, 7.96], [0.37, 10.24, 6.27], [9.6, 5.23, 7.24], [4.72, 2.8, 1.78], [8.96, 1.72, 3.79], [6.62, 9.27, 9.11], [0.75, 4.12, 9.12], [0.87, 8.25, 8.31], [1.81, 6.06, 3.4], [3.51, 1.37, 5.01], [9.55, 7.03, 9.74], [6.94, 3.08, 6.56], [8.17, 1.21, 8.43], [1.87, 4.34, 1.02], [1.66, 4.56, 5.6], [1.92, 7.69, 5.95], [3.03, 1.69, 9.83], [7.53, 3.2, 2.08], [5.81, 9.14, 2.14], [5.7, 8.19, 6.76], [0.9, 0.98, 1.38], [0.18, 7.73, 1.61]], "Zr": [[4.7, 9.58, 8.17], [2.2, 10.0, 5.31], [10.29, 0.16, 2.87]]}}, "density": {"method": "The volume that VASP's r²SCAN+rVV10 gave after the learned potential's quench.", "known_error": "It was 4% from the measured density (root mean square) in 45 oxide glasses and dense films.", "g_per_cm3": 3.35}, "thermal_conductivity": {"method": "Calculated by the harmonic theory of Allen and Feldman, in r²SCAN+rVV10 without spin, by our plane-wave PAW DFT code. That relaxed the cell's atoms again at its volume, to 0.003 eV/Å, and found its force constants by perturbation theory, at 500 eV and Γ. They were interpolated to 4×4×4 wavevectors, with the long-ranged forces of the Born charges. A mode's diffusivity sums its couplings to the others by the heat flux, and we gave that sum's delta function a Gaussian's standard deviation of 1.5 meV, which is four spacings of the lower half of the modes. The modes have Bose–Einstein statistics, and the structure is frozen at every temperature. Anharmonicity, the long free paths of sound waves, any electrons' heat and a film's interfaces are left out.", "known_error": "It usually reads low, and it failed its check on films. For about 55 bulk oxide glasses at room temperature, it gave a median 0.8 of the measured value, and 0.65 to 1.1 for eight in ten. About a quarter of those were measured as diffusivities, which we multiplied by our own heat capacities. For 19 oxide and nitride films the median was 0.8 too, but that range was 0.5 to 1.6, and it predicted the changes between one laboratory's films no better than assuming none. In–Zn and In–Ga–Zn oxides read 0.45 to 0.75, and no oxide of Hf or Zr could be checked. Other temperatures are nearly unchecked, and the cold values can be much lower still, as Si₃N₄'s was at 100 K.", "at_300_k_w_per_m_k": 1.43, "along_x_y_and_z_at_300_k_w_per_m_k": [1.53, 1.24, 1.52], "by_temperature_w_per_m_k": {"100 K": 0.52, "150 K": 0.84, "200 K": 1.1, "250 K": 1.29, "300 K": 1.43, "400 K": 1.62, "500 K": 1.72, "600 K": 1.79}}, "dielectric_response": {"method": "Perturbation theory in r²SCAN+rVV10 by our DFT code, on a shifted 2×2×2 mesh, with the ions' part from the harmonic modes at Γ. One soft mode can dominate that part in a cell.", "known_error": "These weren't themselves checked against measurements. In 356 oxide cells both constants were a median 2% above those of a method in VASP, whose static constant erred by about 25% against measured oxides. That one was 1.6 to 1.8 times too high for five of nine films with much La or Zr, and only 0.4 to 0.6 of the four highest measured constants, those of Nb₂O₅, SrTa₂O₆, LaLuO₃ and a bismuth borate.", "electronic_dielectric_constant": 2.93, "static_dielectric_constant": 10.2, "mean_born_charges_e": {"Al": 2.79, "O": -1.9, "Zr": 4.47}}, "run_times": ["r²SCAN+rVV10 relaxation, perturbation theory with a field and Allen–Feldman sums in our DFT code (99 atoms): 392 s on 16 vCPUs (AMD EPYC)."]}